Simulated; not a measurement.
{"formula": "Ba2Mg3In5", "space_group": "P-4m2", "property": "plasma frequency and Fermi velocity", "method": {"name": "r²SCAN", "program": "The DFT code and BoltzTraP2 26.3.1", "known_error": "In our tests on 28 metals, its plasma frequencies missed the measured ones by 13% in the median and were mostly too high, most of all in the magnets Fe and FeSn, at 1.7 and 2.6 times the measured."}, "notes": ["BoltzTraP2 interpolated the bands from 480 irreducible k-points. The sums over the Fermi surface are at 300 K, without spin–orbit coupling. The plasma frequency is Drude's, unscreened. All electrons are taken to have one mean free path λ, which isn't calculated. Correlations that make electrons heavier are left out."], "caution": "The crystal's structure or ground state is in some doubt; see the notes after the results.", "structure": {"cell": {"a": 4.857, "c": 12.601}, "sites": [["Ba", "2g", 0, 0.5, 0.2516], ["Mg", "1a", 0, 0, 0], ["Mg", "1b", 0.5, 0.5, 0], ["Mg", "1c", 0.5, 0.5, 0.5], ["In", "1d", 0, 0, 0.5], ["In", "2g", 0, 0.5, 0.6378], ["In", "2g", 0, 0.5, 0.8667]], "relaxed_in": "r²SCAN", "starting_structure": "a calculated one, made by putting other elements into a structure from the Materials Project or the Crystallography Open Database and relaxing it with the learned potential PET-OMat"}, "values": {"plasma_frequency_eV": 3.9, "rms_fermi_velocity_1e5_m_per_s": 6.83, "resistivity_times_mean_free_path_1e-16_ohm_m2": 22.9, "lowest_plasma_frequency_eV": 3.17, "highest_plasma_frequency_eV": 4.22, "resistivity_times_mean_free_path_along_best_axis_1e-16_ohm_m2": 20.0, "resistivity_times_mean_free_path_along_worst_axis_1e-16_ohm_m2": 32.6}, "ground_state": {"method": "r²SCAN", "program": "dft", "energy_above_hull_meV_per_atom": 0, "magnetic_order": "none"}, "notes_on_the_results": {"notes": ["The plasma frequency is 4.22 eV in the ab plane and 3.17 along c, with a root mean square of 3.90. On their own k-mesh, these sums have 0.37 states per eV and atom at the Fermi level.", "The resistivity times λ is 20.0 × 10⁻¹⁶ Ω m² in the ab plane and 32.6 along c, with a harmonic mean of 22.9.", "The remaining notes are on the crystal's structure and ground state.", "Learned potentials relaxed some other structures of this formula and put them higher, and DFT didn't calculate them, so one may still be lower."]}, "run_times": {"this_property": ["r²SCAN single point with band energies (10 atoms, 144 k-points, bands at 40 k-points): 25 s on 4 vCPUs (Intel Xeon).", "r²SCAN single point with band energies, 6 runs (10 atoms, 144 k-points): from 14 s (bands at 84 k-points) to 47 s (bands at 320 k-points) on 16 vCPUs (AMD EPYC), summing to 3.2 min.", "BoltzTraP2, band interpolation and Boltzmann transport, 4 runs (10 atoms, 6 bands): from 5 s (40 irreducible k-points) to 8 s (480 irreducible k-points) on 4 vCPUs (AMD EPYC), summing to 24 s.", "Together these used 54 vCPU-minutes."]}}